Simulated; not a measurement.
{"formula": "RbUI2Br8", "space_group": "P-1", "property": "orbital make-up of the electronic states", "method": {"name": "r²SCAN+rVV10, with Löwdin's projections of the states", "program": "our DFT code", "known_error": "In our tests on 61 crystals, our DFT code and VASP agreed within 0.05 eV on a centre and 1 point on a share nine times in ten, but another choice of orbitals often changes a share by 10 to 60% of itself, and typically moves a centre by 0.1 eV, or by 0.3 for an early metal's d and 0.7 for a metal's p."}, "notes": ["Our DFT code projects the states on free atoms' orbitals, made orthogonal by Löwdin's method, and our own script averages over energy, so counts and shares are approximate.", "A shell's centre is the mean energy of the middle 80% of its filled states, over all its element's atoms, and its marks are the means around their 10% and 90% points. Its count includes its share of the bonds, so a formally empty shell has one too.", "Energies are from the valence-band top, and states are counted down to −12 eV, or −17 for Rb 4p, U 6d, I 5p and Br 4p. A shell may have gaps between its marks, so its centre is a mean and needn't be a level. Weight in a distant band can pull a mark far out, and the centre too.", "In reality the 5f states of U are much changed by spin–orbit coupling and by correlation, which are left out, so their figures are only a rough guide.", "The shares of the highest filled and the lowest empty state are means over any states that are degenerate with them. Those within 0.3 eV can differ, since a flatter band nearby can outweigh that state.", "The rest of the states lies in shells that aren't named, such as most elements' outer s, or in no orbital, as between the atoms. Most metals' empty p shells aren't projected on, so their neighbours' counts and shares take in part of that weight.", "The d shell of U is wide enough to take in part of the neighbours' states, so its weight in the filled states can be too high.", "These states are calculated without spin–orbit coupling, which would split Br 4p, I 5p and Rb 4p.", "The remaining notes are on the crystal's structure and ground state.", "A partly filled 5f shell has several states in r²SCAN, and a calculation can end in one that is up to 0.1 eV per atom above the lowest, with another gap and another ranking of the magnetic orders.", "The ground state's moments on uranium are the spins alone, without the orbital moments that spin–orbit coupling brings. The real moments on uranium, and their order, may be quite different, or they may vanish.", "r²SCAN puts the filled 5f levels of uranium too high and the empty ones too low, so the real gap may be much wider than r²SCAN's, as it was by 1.5 to 2 eV in our tests of three dioxides.", "With spin–orbit coupling a gap in r²SCAN+rVV10 is usually too narrow, so it needn't be nearer the real one than the gap without.", "r²SCAN+rVV10 can choose the wrong magnetic order, or give one to a crystal that really has none."], "caution": "The crystal's structure or ground state is in some doubt; see the notes after the results.", "structure": {"cell": {"a": 7.484, "b": 7.633, "c": 8.902, "alpha": 100.28, "beta": 88.7, "gamma": 117.26}, "sites": [["Rb", "1a", 0, 0, 0], ["U", "1b", 0, 0, 0.5], ["I", "2i", 0.6686, 0.4708, 0.8064], ["Br", "2i", 0.2066, 0.8717, 0.6513], ["Br", "2i", -0.0964, 0.6856, 0.2741], ["Br", "2i", 0.339, 0.2166, 0.3584], ["Br", "2i", 0.3636, 0.7802, 1.0282]], "relaxed_in": "r²SCAN+rVV10", "starting_structure": "a calculated one from the Alexandria database"}, "values": {"filled_shells": {"Rb 4p": {"electrons_per_atom": 6.0, "centre_eV": -9.81, "lower_mark_eV": -9.9, "upper_mark_eV": -9.8}, "U 6d": {"electrons_per_atom": 2.5, "centre_eV": null, "lower_mark_eV": null, "upper_mark_eV": -2.0}, "U 5f": {"electrons_per_atom": 2.8, "centre_eV": -1.05, "lower_mark_eV": -2.0, "upper_mark_eV": -0.2}, "I 5p": {"electrons_per_atom": 4.9, "centre_eV": -1.41, "lower_mark_eV": -4.3, "upper_mark_eV": -0.1}, "Br 4p": {"electrons_per_atom": 5.2, "centre_eV": -1.95, "lower_mark_eV": -3.4, "upper_mark_eV": -0.7}}, "shares_within_0.3_eV_of_the_valence_band_top_percent": {"I 5p": 51, "Br 4p": 33, "U 5f": 15, "the rest": 1}, "shares_within_0.3_eV_of_the_conduction_band_bottom_percent": {"U 5f": 72, "Br 4p": 23, "I 5p": 2, "the rest": 2}, "shares_of_the_highest_filled_state_percent": {"I 5p": 57, "Br 4p": 41, "U 5f": 1, "the rest": 1}, "shares_of_the_lowest_empty_state_percent": {"U 5f": 71, "Br 4p": 18, "I 5p": 8, "the rest": 3}}, "ground_state": {"method": "r²SCAN+rVV10", "program": "our DFT code", "energy_above_hull_meV_per_atom": 36, "magnetic_order": "antiferromagnetic"}, "notes_on_the_results": {"notes": ["Part of U 6d lies far down, among the s bands, which pull its lower mark down to −14.3 eV, and can pull its centre too, which comes out at −4.51 eV, so neither is given as a value.", "The highest energy at which Rb 4p holds most of the states is −9.74 eV, and the next band begins 5.05 eV above that.", "The remaining notes are on the crystal's structure and ground state.", "The crystal's relaxation moved far from the starting structure.", "The crystal's strongest bonds, judged by their lengths, formed layers before its relaxation, and now form a three-dimensional network.", "The spins lie 7.5 Å or more apart and hardly couple, so they would be paramagnetic at all but the lowest temperatures."]}, "run_times": {"this_property": ["Our DFT code, r²SCAN+rVV10 single point with density of states (24 atoms, 36 k-points, 240-point k-mesh for the density of states, spin-polarised): 13 min on 16 vCPUs (Intel Xeon)."]}}